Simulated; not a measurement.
{"series": "O K edges: oxygen vacancies in amorphous In–Ga oxide (In:Ga = 1:5)", "what_changes": "the site", "about": "These values are gathered from the members' own records, and the series may have further members that aren't given here. A pair of members is compared in the methods that have both. The methods disagree on it if two put it in opposite orders, each by more than any stated margin, and it's otherwise too close to tell if one is within that margin. Signs are counted likewise. A percentage is null where the mean size is within the margin. Agreement between methods doesn't show that they're right.", "quantities": [{"quantity": "the edge of the most changed O within 4 Å at charge +2, in eV", "methods_and_checks": ["Plane-wave PAW DFT in VASP 6.6.1, with the potentials In_d, Ga_d_GW, Zn, O and H, at 450 eV, in a periodic amorphous cell of about 72 metal atoms, made self-consistent at the one k-point (¼, ¼, ¼). Each run begins with a rough one in PBEsol, which in a charged cell gives a BRMIX warning, as it starts from neutral atoms. Every run is a single point at a structure that r²SCAN relaxed in our DFT code, in a cell that a learned potential had quenched. A defect's structure is a minimum from a search about one site. It needn't be the lowest there, nor its charge the stable one. The cell has one defect for about 100 O, and a uniform background cancels any charge. Its O are matched to the perfect film's by the least movement, which also names any vacant site, and a distance from the defect is from the nearest of that site and its H. The O K edge is the absorption of X-rays by one O's 1s electron, in the dipole approximation, as the mean of three polarisations. The cell is made self-consistent, without spin, with a whole 1s electron or half of one taken from that O and from the cell, in the meta-GGA r²SCAN or LAK. With that density held, the empty levels are found at four special k-points. A line's energy is its level, plus the cost in total energy of the whole hole in the same functional, plus one constant for each method, which puts crystalline ZnO's highest peak at 537.6 eV, the median of seven published spectra, which span 1.1 eV. Lines are Gaussians, 1 eV wide at half height, and there are no vibrations or excitations of a second electron. Everything is for 528 to 548 eV. The edge is where the cross-section first reaches 0.25 Mb, the mean energy is weighted by it, and a peak is a maximum that stands out by 3% of the highest. An initial-state shift is the depth of r²SCAN's 1s level with no hole, less the mean in the perfect cell. For that, the levels of the half of the atoms that lie furthest from the defect are aligned with the perfect cell's. The O is the hydroxyl's, or at a vacancy the one within 4 Å whose level the vacancy changes most, up or down. It's compared with the O at the same site of the perfect film. A film's spectrum would be the mean over all its O. The initial-state shifts aren't corrected for the charged defect's periodic images or background. In, Ga and Zn count as bonded to O within 2.65, 2.35 and 2.5 Å, and to H within 2.45, 2.2 and 2.25, and H to O within 1.3. At three sites in r²SCAN with a whole hole, a 3×3×3 mesh in place of the four k-points changed the cross-section by 1% on average, and moved the edge and peaks by at most 0.1 eV, though a faint peak can come or go. No larger cell was tried, and no second code has repeated a spectrum. Six measured peaks of crystalline β-Ga₂O₃, In₂O₃ and Mg(OH)₂ were compared with our nearest ones. On the scale that we had fixed beforehand, from the highest peaks of ZnO and MgO, r²SCAN's with a whole hole were 1.0 eV off on average, or 30% of the peaks' spacing, which misses our bar of 15%. That matched different peaks of MgO, so after seeing the spectra we set the scale here on ZnO alone. On it the miss is 0.5 eV (15%) with a whole hole in either functional, which is no fresh test. Half a hole does as well on the oxides, but gives no separate first peak in the hydroxide. The heights weren't checked, and we found no measured spectrum of a film like these or of a defect."], "members": [{"member": "cell 1, site 114, O 120 (Ga3)", "note": "Its form lies over another that a wider search found at its site.", "r²SCAN, whole hole": 532.81, "r²SCAN, half a hole": 532.92, "LAK, whole hole": 532.74}, {"member": "cell 1, site 114, from a later search, O 147 (Ga3)", "note": "Its form lies over another that a wider search found at its site.", "r²SCAN, whole hole": 532.9, "r²SCAN, half a hole": 532.98, "LAK, whole hole": 532.83}, {"member": "cell 1, site 116, O 95 (Ga2)", "r²SCAN, whole hole": 531.67, "r²SCAN, half a hole": 531.79}, {"r²SCAN, whole hole": 532.94, "r²SCAN, half a hole": 532.97, "LAK, whole hole": 532.9}, {"member": "cell 1, site 81, O 177 (In2Ga2)", "note": "Its form leaves a lasting rearrangement of the film.", "r²SCAN, whole hole": 532.36, "r²SCAN, half a hole": 532.22, "LAK, whole hole": 532.27}, {"member": "cell 2, site 125, O 117 (Ga3)", "r²SCAN, whole hole": 532.7, "r²SCAN, half a hole": 532.66, "LAK, whole hole": 532.64}, {"member": "cell 2, site 177, O 136 (Ga2)", "note": "Its form leaves a lasting rearrangement of the film. Its form lies over another that a wider search found at its site. Its form relaxes to another structure in HSE06.", "r²SCAN, whole hole": 531.3, "r²SCAN, half a hole": 531.39, "LAK, whole hole": 531.26}, {"member": "cell 2, site 177, from a later search, O 154 (Ga4)", "r²SCAN, whole hole": 532.62, "r²SCAN, half a hole": 532.6, "LAK, whole hole": 532.42}, {"member": "cell 2, site 84, O 177 (Ga3)", "note": "Its form leaves a lasting rearrangement of the film.", "r²SCAN, whole hole": 532.41, "r²SCAN, half a hole": 532.55, "LAK, whole hole": 532.23}, {"member": "cell 2, site 98, O 79 (InGa2)", "note": "Its form leaves a lasting rearrangement of the film. Its form lies over another that a wider search found at its site.", "r²SCAN, whole hole": 532.54, "r²SCAN, half a hole": 532.59, "LAK, whole hole": 532.49}, {"member": "cell 3, site 151, O 165 (In2Ga2)", "note": "Its form leaves a lasting rearrangement of the film.", "r²SCAN, whole hole": 532.6, "r²SCAN, half a hole": 532.5, "LAK, whole hole": 532.54}, {"member": "cell 3, site 161, O 81 (Ga2)", "note": "Its form leaves a lasting rearrangement of the film. Its form lies over another that a wider search found at its site.", "r²SCAN, whole hole": 531.89, "r²SCAN, half a hole": 532.09, "LAK, whole hole": 531.85}, {"member": "cell 3, site 161, from a later search, O 157 (Ga3)", "note": "Its form leaves a lasting rearrangement of the film.", "r²SCAN, whole hole": 533.41, "r²SCAN, half a hole": 533.64, "LAK, whole hole": 533.38}, {"member": "cell 3, site 167, O 158 (InGa3)", "r²SCAN, half a hole": 532.5, "LAK, whole hole": 532.39}, {"member": "cell 3, site 95, O 172 (Ga3)", "note": "Its form leaves a lasting rearrangement of the film. Its form lies over another that a wider search found at its site.", "r²SCAN, whole hole": 533.04, "r²SCAN, half a hole": 533.16, "LAK, whole hole": 532.89}, {"member": "cell 3, site 95, from a later search, O 127 (Ga3)", "r²SCAN, whole hole": 533.01, "r²SCAN, half a hole": 533.07, "LAK, whole hole": 532.94}, {"member": "cell 4, site 106, O 86 (InGa)", "note": "Its form leaves a lasting rearrangement of the film.", "r²SCAN, whole hole": 529.95, "r²SCAN, half a hole": 530.08, "LAK, whole hole": 529.85}, {"r²SCAN, whole hole": 532.6, "r²SCAN, half a hole": 532.65, "LAK, whole hole": 532.49}, {"member": "cell 4, site 140, O 117 (Ga3)", "note": "Its form leaves a lasting rearrangement of the film.", "r²SCAN, whole hole": 532.76, "r²SCAN, half a hole": 532.75, "LAK, whole hole": 532.7}, {"member": "cell 4, site 73, O 118 (Ga3)", "note": "Its form leaves a lasting rearrangement of the film. Its form relaxes to another structure in HSE06.", "r²SCAN, whole hole": 532.72, "r²SCAN, half a hole": 532.67, "LAK, whole hole": 532.63}, {"member": "cell 5, site 119, O 137 (In2Ga2)", "r²SCAN, whole hole": 532.68, "r²SCAN, half a hole": 532.56, "LAK, whole hole": 532.59}, {"member": "cell 5, site 128, O 120 (InGa2)", "r²SCAN, whole hole": 532.52, "LAK, whole hole": 532.46}, {"member": "cell 5, site 147, O 153 (Ga3)", "r²SCAN, whole hole": 532.76, "r²SCAN, half a hole": 532.75, "LAK, whole hole": 532.68}, {"member": "cell 6, site 101, O 142 (Ga3)", "note": "Its form lies over another that a wider search found at its site.", "r²SCAN, whole hole": 532.09, "r²SCAN, half a hole": 532.28, "LAK, whole hole": 532.02}, {"member": "cell 6, site 101, from a later search, O 142 (Ga3)", "note": "Its form leaves a lasting rearrangement of the film.", "r²SCAN, whole hole": 532.94, "r²SCAN, half a hole": 533.03, "LAK, whole hole": 532.88}, {"note": "Its form leaves a lasting rearrangement of the film.", "r²SCAN, whole hole": 532.15, "r²SCAN, half a hole": 532.28, "LAK, whole hole": 532.1}, {"member": "cell 6, site 127, O 143 (InGa2)", "r²SCAN, whole hole": 532.44, "r²SCAN, half a hole": 531.88, "LAK, whole hole": 531.44}, {"note": "Its form leaves a lasting rearrangement of the film.", "r²SCAN, whole hole": 532.52, "r²SCAN, half a hole": 532.61, "LAK, whole hole": 532.4}, {"note": "Its form leaves a lasting rearrangement of the film.", "r²SCAN, whole hole": 533.18, "r²SCAN, half a hole": 533.24, "LAK, whole hole": 533.11}, {"member": "cell 7, site 80, O 112 (InGa2)", "note": "Its form lies over another that a wider search found at its site.", "r²SCAN, half a hole": 532.08, "LAK, whole hole": 532.46}, {"member": "cell 7, site 85, O 162 (InGa2)", "note": "Its form leaves a lasting rearrangement of the film.", "r²SCAN, whole hole": 532.11, "r²SCAN, half a hole": 532.03, "LAK, whole hole": 532.01}, {"member": "cell 7, site 94, O 125 (Ga3)", "r²SCAN, whole hole": 531.86, "r²SCAN, half a hole": 531.89, "LAK, whole hole": 531.66}, {"member": "cell 8, site 111, O 159 (Ga3)", "note": "Its form leaves a lasting rearrangement of the film.", "r²SCAN, whole hole": 532.58, "r²SCAN, half a hole": 532.56}, {"member": "cell 8, site 131, O 145 (Ga3)", "note": "Its form leaves a lasting rearrangement of the film. Its form lies over another that a wider search found at its site.", "r²SCAN, whole hole": 532.33, "r²SCAN, half a hole": 532.42, "LAK, whole hole": 532.2}, {"member": "cell 8, site 131, from a later search, O 145 (Ga2)", "note": "Its form leaves a lasting rearrangement of the film.", "r²SCAN, whole hole": 531.44, "r²SCAN, half a hole": 531.81, "LAK, whole hole": 531.46}, {"member": "cell 8, site 93, O 80 (Ga4)", "note": "Its form leaves a lasting rearrangement of the film.", "r²SCAN, whole hole": 532.62, "r²SCAN, half a hole": 532.57, "LAK, whole hole": 532.55}, {"member": "cell 8, site 99, O 91 (Ga3)", "r²SCAN, whole hole": 532.98, "r²SCAN, half a hole": 532.96, "LAK, whole hole": 532.93}]}, {"quantity": "the mean energy of the most changed O within 4 Å at charge +2, in eV", "methods_and_checks": ["Plane-wave PAW DFT in VASP 6.6.1, with the potentials In_d, Ga_d_GW, Zn, O and H, at 450 eV, in a periodic amorphous cell of about 72 metal atoms, made self-consistent at the one k-point (¼, ¼, ¼). Each run begins with a rough one in PBEsol, which in a charged cell gives a BRMIX warning, as it starts from neutral atoms. Every run is a single point at a structure that r²SCAN relaxed in our DFT code, in a cell that a learned potential had quenched. A defect's structure is a minimum from a search about one site. It needn't be the lowest there, nor its charge the stable one. The cell has one defect for about 100 O, and a uniform background cancels any charge. Its O are matched to the perfect film's by the least movement, which also names any vacant site, and a distance from the defect is from the nearest of that site and its H. The O K edge is the absorption of X-rays by one O's 1s electron, in the dipole approximation, as the mean of three polarisations. The cell is made self-consistent, without spin, with a whole 1s electron or half of one taken from that O and from the cell, in the meta-GGA r²SCAN or LAK. With that density held, the empty levels are found at four special k-points. A line's energy is its level, plus the cost in total energy of the whole hole in the same functional, plus one constant for each method, which puts crystalline ZnO's highest peak at 537.6 eV, the median of seven published spectra, which span 1.1 eV. Lines are Gaussians, 1 eV wide at half height, and there are no vibrations or excitations of a second electron. Everything is for 528 to 548 eV. The edge is where the cross-section first reaches 0.25 Mb, the mean energy is weighted by it, and a peak is a maximum that stands out by 3% of the highest. An initial-state shift is the depth of r²SCAN's 1s level with no hole, less the mean in the perfect cell. For that, the levels of the half of the atoms that lie furthest from the defect are aligned with the perfect cell's. The O is the hydroxyl's, or at a vacancy the one within 4 Å whose level the vacancy changes most, up or down. It's compared with the O at the same site of the perfect film. A film's spectrum would be the mean over all its O. The initial-state shifts aren't corrected for the charged defect's periodic images or background. In, Ga and Zn count as bonded to O within 2.65, 2.35 and 2.5 Å, and to H within 2.45, 2.2 and 2.25, and H to O within 1.3. At three sites in r²SCAN with a whole hole, a 3×3×3 mesh in place of the four k-points changed the cross-section by 1% on average, and moved the edge and peaks by at most 0.1 eV, though a faint peak can come or go. No larger cell was tried, and no second code has repeated a spectrum. Six measured peaks of crystalline β-Ga₂O₃, In₂O₃ and Mg(OH)₂ were compared with our nearest ones. On the scale that we had fixed beforehand, from the highest peaks of ZnO and MgO, r²SCAN's with a whole hole were 1.0 eV off on average, or 30% of the peaks' spacing, which misses our bar of 15%. That matched different peaks of MgO, so after seeing the spectra we set the scale here on ZnO alone. On it the miss is 0.5 eV (15%) with a whole hole in either functional, which is no fresh test. Half a hole does as well on the oxides, but gives no separate first peak in the hydroxide. The heights weren't checked, and we found no measured spectrum of a film like these or of a defect."], "members": [{"member": "cell 1, site 114, O 120 (Ga3)", "note": "Its form lies over another that a wider search found at its site.", "r²SCAN, half a hole": 538.81, "LAK, whole hole": 538.34}, {"member": "cell 1, site 114, from a later search, O 147 (Ga3)", "note": "Its form lies over another that a wider search found at its site.", "r²SCAN, whole hole": 538.55, "r²SCAN, half a hole": 539.06, "LAK, whole hole": 538.52}, {"member": "cell 1, site 116, O 95 (Ga2)", "r²SCAN, whole hole": 538.37, "r²SCAN, half a hole": 538.78, "LAK, whole hole": 538.31}, {"r²SCAN, whole hole": 538.54, "r²SCAN, half a hole": 538.95, "LAK, whole hole": 538.54}, {"member": "cell 1, site 81, O 177 (In2Ga2)", "note": "Its form leaves a lasting rearrangement of the film.", "r²SCAN, whole hole": 538.42, "r²SCAN, half a hole": 538.73}, {"member": "cell 2, site 125, O 117 (Ga3)", "r²SCAN, whole hole": 538.67, "r²SCAN, half a hole": 539.11, "LAK, whole hole": 538.61}, {"member": "cell 2, site 177, O 136 (Ga2)", "note": "Its form leaves a lasting rearrangement of the film. Its form lies over another that a wider search found at its site. Its form relaxes to another structure in HSE06.", "r²SCAN, whole hole": 538.56, "r²SCAN, half a hole": 538.92, "LAK, whole hole": 538.45}, {"member": "cell 2, site 177, from a later search, O 154 (Ga4)", "r²SCAN, whole hole": 538.85, "r²SCAN, half a hole": 539.34, "LAK, whole hole": 538.83}, {"member": "cell 2, site 84, O 177 (Ga3)", "note": "Its form leaves a lasting rearrangement of the film.", "r²SCAN, whole hole": 538.77, "r²SCAN, half a hole": 539.28, "LAK, whole hole": 538.73}, {"member": "cell 2, site 98, O 79 (InGa2)", "note": "Its form leaves a lasting rearrangement of the film. Its form lies over another that a wider search found at its site.", "r²SCAN, whole hole": 538.45, "LAK, whole hole": 538.4}, {"member": "cell 3, site 151, O 165 (In2Ga2)", "note": "Its form leaves a lasting rearrangement of the film.", "r²SCAN, whole hole": 538.7, "r²SCAN, half a hole": 538.96, "LAK, whole hole": 538.69}, {"member": "cell 3, site 161, O 81 (Ga2)", "note": "Its form leaves a lasting rearrangement of the film. Its form lies over another that a wider search found at its site.", "r²SCAN, whole hole": 538.23, "LAK, whole hole": 538.2}, {"member": "cell 3, site 161, from a later search, O 157 (Ga3)", "note": "Its form leaves a lasting rearrangement of the film.", "r²SCAN, whole hole": 538.64, "r²SCAN, half a hole": 539.19}, {"member": "cell 3, site 167, O 158 (InGa3)", "r²SCAN, whole hole": 538.31, "r²SCAN, half a hole": 538.61, "LAK, whole hole": 538.28}, {"member": "cell 3, site 95, O 172 (Ga3)", "note": "Its form leaves a lasting rearrangement of the film. Its form lies over another that a wider search found at its site.", "r²SCAN, whole hole": 538.84, "r²SCAN, half a hole": 539.38, "LAK, whole hole": 538.75}, {"member": "cell 3, site 95, from a later search, O 127 (Ga3)", "r²SCAN, whole hole": 538.73, "r²SCAN, half a hole": 539.27, "LAK, whole hole": 538.68}, {"member": "cell 4, site 106, O 86 (InGa)", "note": "Its form leaves a lasting rearrangement of the film.", "r²SCAN, whole hole": 538.06, "r²SCAN, half a hole": 538.23, "LAK, whole hole": 537.95}, {"r²SCAN, whole hole": 539.23, "r²SCAN, half a hole": 539.57, "LAK, whole hole": 539.16}, {"member": "cell 4, site 140, O 117 (Ga3)", "note": "Its form leaves a lasting rearrangement of the film.", "r²SCAN, whole hole": 538.68, "r²SCAN, half a hole": 539.19}, {"member": "cell 4, site 73, O 118 (Ga3)", "note": "Its form leaves a lasting rearrangement of the film. Its form relaxes to another structure in HSE06.", "r²SCAN, whole hole": 538.47, "r²SCAN, half a hole": 538.91, "LAK, whole hole": 538.44}, {"member": "cell 5, site 119, O 137 (In2Ga2)", "r²SCAN, whole hole": 538.35, "LAK, whole hole": 538.32}, {"member": "cell 5, site 128, O 120 (InGa2)", "r²SCAN, half a hole": 538.99, "LAK, whole hole": 538.56}, {"member": "cell 5, site 147, O 153 (Ga3)", "r²SCAN, whole hole": 538.59, "r²SCAN, half a hole": 538.98, "LAK, whole hole": 538.53}, {"member": "cell 6, site 101, O 142 (Ga3)", "note": "Its form lies over another that a wider search found at its site.", "r²SCAN, half a hole": 539.01, "LAK, whole hole": 538.66}, {"member": "cell 6, site 101, from a later search, O 142 (Ga3)", "note": "Its form leaves a lasting rearrangement of the film.", "r²SCAN, whole hole": 539.0, "r²SCAN, half a hole": 539.44, "LAK, whole hole": 538.98}, {"note": "Its form leaves a lasting rearrangement of the film.", "r²SCAN, whole hole": 538.69, "r²SCAN, half a hole": 539.14, "LAK, whole hole": 538.67}, {"member": "cell 6, site 127, O 143 (InGa2)", "r²SCAN, whole hole": 538.47, "r²SCAN, half a hole": 538.83, "LAK, whole hole": 538.44}, {"note": "Its form leaves a lasting rearrangement of the film.", "r²SCAN, whole hole": 538.22, "r²SCAN, half a hole": 538.69, "LAK, whole hole": 538.15}, {"note": "Its form leaves a lasting rearrangement of the film.", "r²SCAN, whole hole": 538.65, "r²SCAN, half a hole": 539.14}, {"member": "cell 7, site 80, O 112 (InGa2)", "note": "Its form lies over another that a wider search found at its site.", "r²SCAN, whole hole": 538.69, "r²SCAN, half a hole": 538.99, "LAK, whole hole": 538.67}, {"member": "cell 7, site 85, O 162 (InGa2)", "note": "Its form leaves a lasting rearrangement of the film.", "r²SCAN, whole hole": 539.01, "r²SCAN, half a hole": 539.43, "LAK, whole hole": 538.95}, {"member": "cell 7, site 94, O 125 (Ga3)", "r²SCAN, whole hole": 539.13, "r²SCAN, half a hole": 539.54, "LAK, whole hole": 539.11}, {"member": "cell 8, site 111, O 159 (Ga3)", "note": "Its form leaves a lasting rearrangement of the film.", "r²SCAN, half a hole": 538.76, "LAK, whole hole": 538.37}, {"member": "cell 8, site 131, O 145 (Ga3)", "note": "Its form leaves a lasting rearrangement of the film. Its form lies over another that a wider search found at its site.", "r²SCAN, whole hole": 538.66, "r²SCAN, half a hole": 538.92, "LAK, whole hole": 538.57}, {"member": "cell 8, site 131, from a later search, O 145 (Ga2)", "note": "Its form leaves a lasting rearrangement of the film.", "r²SCAN, half a hole": 539.11}, {"member": "cell 8, site 93, O 80 (Ga4)", "note": "Its form leaves a lasting rearrangement of the film.", "r²SCAN, whole hole": 538.79, "r²SCAN, half a hole": 539.15, "LAK, whole hole": 538.78}, {"member": "cell 8, site 99, O 91 (Ga3)", "r²SCAN, whole hole": 538.58, "r²SCAN, half a hole": 539.05, "LAK, whole hole": 538.53}]}, {"quantity": "the change from the perfect film in the edge of the most changed O within 4 Å at charge +2, in eV", "methods_and_checks": ["Plane-wave PAW DFT in VASP 6.6.1, with the potentials In_d, Ga_d_GW, Zn, O and H, at 450 eV, in a periodic amorphous cell of about 72 metal atoms, made self-consistent at the one k-point (¼, ¼, ¼). Each run begins with a rough one in PBEsol, which in a charged cell gives a BRMIX warning, as it starts from neutral atoms. Every run is a single point at a structure that r²SCAN relaxed in our DFT code, in a cell that a learned potential had quenched. A defect's structure is a minimum from a search about one site. It needn't be the lowest there, nor its charge the stable one. The cell has one defect for about 100 O, and a uniform background cancels any charge. Its O are matched to the perfect film's by the least movement, which also names any vacant site, and a distance from the defect is from the nearest of that site and its H. The O K edge is the absorption of X-rays by one O's 1s electron, in the dipole approximation, as the mean of three polarisations. The cell is made self-consistent, without spin, with a whole 1s electron or half of one taken from that O and from the cell, in the meta-GGA r²SCAN or LAK. With that density held, the empty levels are found at four special k-points. A line's energy is its level, plus the cost in total energy of the whole hole in the same functional, plus one constant for each method, which puts crystalline ZnO's highest peak at 537.6 eV, the median of seven published spectra, which span 1.1 eV. Lines are Gaussians, 1 eV wide at half height, and there are no vibrations or excitations of a second electron. Everything is for 528 to 548 eV. The edge is where the cross-section first reaches 0.25 Mb, the mean energy is weighted by it, and a peak is a maximum that stands out by 3% of the highest. An initial-state shift is the depth of r²SCAN's 1s level with no hole, less the mean in the perfect cell. For that, the levels of the half of the atoms that lie furthest from the defect are aligned with the perfect cell's. The O is the hydroxyl's, or at a vacancy the one within 4 Å whose level the vacancy changes most, up or down. It's compared with the O at the same site of the perfect film. A film's spectrum would be the mean over all its O. The initial-state shifts aren't corrected for the charged defect's periodic images or background. In, Ga and Zn count as bonded to O within 2.65, 2.35 and 2.5 Å, and to H within 2.45, 2.2 and 2.25, and H to O within 1.3. At three sites in r²SCAN with a whole hole, a 3×3×3 mesh in place of the four k-points changed the cross-section by 1% on average, and moved the edge and peaks by at most 0.1 eV, though a faint peak can come or go. No larger cell was tried, and no second code has repeated a spectrum. Six measured peaks of crystalline β-Ga₂O₃, In₂O₃ and Mg(OH)₂ were compared with our nearest ones. On the scale that we had fixed beforehand, from the highest peaks of ZnO and MgO, r²SCAN's with a whole hole were 1.0 eV off on average, or 30% of the peaks' spacing, which misses our bar of 15%. That matched different peaks of MgO, so after seeing the spectra we set the scale here on ZnO alone. On it the miss is 0.5 eV (15%) with a whole hole in either functional, which is no fresh test. Half a hole does as well on the oxides, but gives no separate first peak in the hydroxide. The heights weren't checked, and we found no measured spectrum of a film like these or of a defect."], "members": [{"member": "cell 1, site 114, O 120 (Ga3)", "note": "Its form lies over another that a wider search found at its site.", "r²SCAN, whole hole": 0.15, "r²SCAN, half a hole": 0.07, "LAK, whole hole": 0.16}, {"member": "cell 1, site 114, from a later search, O 147 (Ga3)", "note": "Its form lies over another that a wider search found at its site.", "r²SCAN, whole hole": 0.67, "r²SCAN, half a hole": 0.6, "LAK, whole hole": 0.67}, {"member": "cell 1, site 116, O 95 (Ga2)", "r²SCAN, whole hole": -1.29, "r²SCAN, half a hole": -1.24, "LAK, whole hole": -1.23}, {"r²SCAN, whole hole": 0.14, "r²SCAN, half a hole": 0.2, "LAK, whole hole": 0.14}, {"member": "cell 1, site 81, O 177 (In2Ga2)", "note": "Its form leaves a lasting rearrangement of the film.", "r²SCAN, whole hole": 0.17, "r²SCAN, half a hole": 0.2, "LAK, whole hole": 0.14}, {"member": "cell 2, site 125, O 117 (Ga3)", "r²SCAN, whole hole": -0.09, "r²SCAN, half a hole": -0.29, "LAK, whole hole": -0.12}, {"member": "cell 2, site 177, O 136 (Ga2)", "note": "Its form leaves a lasting rearrangement of the film. Its form lies over another that a wider search found at its site. Its form relaxes to another structure in HSE06.", "r²SCAN, whole hole": -1.63, "r²SCAN, half a hole": -1.81, "LAK, whole hole": -1.59}, {"member": "cell 2, site 177, from a later search, O 154 (Ga4)", "r²SCAN, whole hole": -0.55, "r²SCAN, half a hole": -0.58, "LAK, whole hole": -0.67}, {"member": "cell 2, site 84, O 177 (Ga3)", "note": "Its form leaves a lasting rearrangement of the film.", "r²SCAN, whole hole": 0.58, "r²SCAN, half a hole": 0.59, "LAK, whole hole": 0.59}, {"member": "cell 2, site 98, O 79 (InGa2)", "note": "Its form leaves a lasting rearrangement of the film. Its form lies over another that a wider search found at its site.", "r²SCAN, whole hole": 0.43, "r²SCAN, half a hole": 0.48, "LAK, whole hole": 0.43}, {"member": "cell 3, site 151, O 165 (In2Ga2)", "note": "Its form leaves a lasting rearrangement of the film.", "r²SCAN, whole hole": 0.04, "r²SCAN, half a hole": 0.02, "LAK, whole hole": 0.03}, {"member": "cell 3, site 161, O 81 (Ga2)", "note": "Its form leaves a lasting rearrangement of the film. Its form lies over another that a wider search found at its site.", "r²SCAN, whole hole": -1.18, "r²SCAN, half a hole": -1.06, "LAK, whole hole": -1.2}, {"member": "cell 3, site 161, from a later search, O 157 (Ga3)", "note": "Its form leaves a lasting rearrangement of the film.", "r²SCAN, whole hole": 0.65, "r²SCAN, half a hole": 0.73, "LAK, whole hole": 0.64}, {"member": "cell 3, site 167, O 158 (InGa3)", "r²SCAN, whole hole": 0.04, "r²SCAN, half a hole": 0.0, "LAK, whole hole": 0.03}, {"member": "cell 3, site 95, O 172 (Ga3)", "note": "Its form leaves a lasting rearrangement of the film. Its form lies over another that a wider search found at its site.", "r²SCAN, whole hole": 0.46, "r²SCAN, half a hole": 0.37, "LAK, whole hole": 0.38}, {"member": "cell 3, site 95, from a later search, O 127 (Ga3)", "r²SCAN, whole hole": 0.22, "r²SCAN, half a hole": 0.15, "LAK, whole hole": 0.2}, {"member": "cell 4, site 106, O 86 (InGa)", "note": "Its form leaves a lasting rearrangement of the film.", "r²SCAN, whole hole": -2.02, "r²SCAN, half a hole": -1.84, "LAK, whole hole": -2.09}, {"r²SCAN, whole hole": 0.43, "r²SCAN, half a hole": 0.36, "LAK, whole hole": 0.33}, {"member": "cell 4, site 140, O 117 (Ga3)", "note": "Its form leaves a lasting rearrangement of the film.", "r²SCAN, whole hole": -0.11, "r²SCAN, half a hole": -0.26, "LAK, whole hole": -0.1}, {"member": "cell 4, site 73, O 118 (Ga3)", "note": "Its form leaves a lasting rearrangement of the film. Its form relaxes to another structure in HSE06.", "r²SCAN, whole hole": 0.89, "r²SCAN, half a hole": 0.87, "LAK, whole hole": 0.9}, {"member": "cell 5, site 119, O 137 (In2Ga2)", "r²SCAN, whole hole": 0.4, "r²SCAN, half a hole": 0.33, "LAK, whole hole": 0.36}, {"member": "cell 5, site 128, O 120 (InGa2)", "r²SCAN, whole hole": 0.06, "r²SCAN, half a hole": -0.02, "LAK, whole hole": 0.04}, {"member": "cell 5, site 147, O 153 (Ga3)", "r²SCAN, whole hole": 0.33, "r²SCAN, half a hole": 0.2, "LAK, whole hole": 0.33}, {"member": "cell 6, site 101, O 142 (Ga3)", "note": "Its form lies over another that a wider search found at its site.", "r²SCAN, whole hole": -0.5, "r²SCAN, half a hole": -0.4, "LAK, whole hole": -0.51}, {"member": "cell 6, site 101, from a later search, O 142 (Ga3)", "note": "Its form leaves a lasting rearrangement of the film.", "r²SCAN, whole hole": 0.36}, {"note": "Its form leaves a lasting rearrangement of the film.", "r²SCAN, whole hole": -0.79, "r²SCAN, half a hole": -0.77, "LAK, whole hole": -0.81}, {"member": "cell 6, site 127, O 143 (InGa2)", "r²SCAN, whole hole": -0.26, "r²SCAN, half a hole": -0.8, "LAK, whole hole": -1.27}, {"note": "Its form leaves a lasting rearrangement of the film.", "r²SCAN, whole hole": 0.9, "r²SCAN, half a hole": 0.71, "LAK, whole hole": 0.82}, {"note": "Its form leaves a lasting rearrangement of the film.", "r²SCAN, whole hole": 0.63, "r²SCAN, half a hole": 0.69, "LAK, whole hole": 0.61}, {"member": "cell 7, site 80, O 112 (InGa2)", "note": "Its form lies over another that a wider search found at its site.", "r²SCAN, whole hole": 0.16, "r²SCAN, half a hole": -0.25, "LAK, whole hole": 0.07}, {"member": "cell 7, site 85, O 162 (InGa2)", "note": "Its form leaves a lasting rearrangement of the film.", "r²SCAN, whole hole": -0.88, "r²SCAN, half a hole": -1.0, "LAK, whole hole": -0.94}, {"member": "cell 7, site 94, O 125 (Ga3)", "r²SCAN, whole hole": -0.8, "r²SCAN, half a hole": -0.69, "LAK, whole hole": -0.95}, {"member": "cell 8, site 111, O 159 (Ga3)", "note": "Its form leaves a lasting rearrangement of the film.", "r²SCAN, whole hole": -0.24, "r²SCAN, half a hole": -0.28, "LAK, whole hole": -0.24}, {"member": "cell 8, site 131, O 145 (Ga3)", "note": "Its form leaves a lasting rearrangement of the film. Its form lies over another that a wider search found at its site.", "r²SCAN, whole hole": 0.49, "r²SCAN, half a hole": 0.4, "LAK, whole hole": 0.63}, {"member": "cell 8, site 131, from a later search, O 145 (Ga2)", "note": "Its form leaves a lasting rearrangement of the film.", "r²SCAN, whole hole": -1.52, "r²SCAN, half a hole": -1.28, "LAK, whole hole": -1.43}, {"member": "cell 8, site 93, O 80 (Ga4)", "note": "Its form leaves a lasting rearrangement of the film.", "r²SCAN, whole hole": 0.43, "r²SCAN, half a hole": 0.41, "LAK, whole hole": 0.44}, {"member": "cell 8, site 99, O 91 (Ga3)", "r²SCAN, whole hole": 0.24, "r²SCAN, half a hole": 0.14}]}, {"quantity": "the change from the perfect film in the mean energy of the most changed O within 4 Å at charge +2, in eV", "methods_and_checks": ["Plane-wave PAW DFT in VASP 6.6.1, with the potentials In_d, Ga_d_GW, Zn, O and H, at 450 eV, in a periodic amorphous cell of about 72 metal atoms, made self-consistent at the one k-point (¼, ¼, ¼). Each run begins with a rough one in PBEsol, which in a charged cell gives a BRMIX warning, as it starts from neutral atoms. Every run is a single point at a structure that r²SCAN relaxed in our DFT code, in a cell that a learned potential had quenched. A defect's structure is a minimum from a search about one site. It needn't be the lowest there, nor its charge the stable one. The cell has one defect for about 100 O, and a uniform background cancels any charge. Its O are matched to the perfect film's by the least movement, which also names any vacant site, and a distance from the defect is from the nearest of that site and its H. The O K edge is the absorption of X-rays by one O's 1s electron, in the dipole approximation, as the mean of three polarisations. The cell is made self-consistent, without spin, with a whole 1s electron or half of one taken from that O and from the cell, in the meta-GGA r²SCAN or LAK. With that density held, the empty levels are found at four special k-points. A line's energy is its level, plus the cost in total energy of the whole hole in the same functional, plus one constant for each method, which puts crystalline ZnO's highest peak at 537.6 eV, the median of seven published spectra, which span 1.1 eV. Lines are Gaussians, 1 eV wide at half height, and there are no vibrations or excitations of a second electron. Everything is for 528 to 548 eV. The edge is where the cross-section first reaches 0.25 Mb, the mean energy is weighted by it, and a peak is a maximum that stands out by 3% of the highest. An initial-state shift is the depth of r²SCAN's 1s level with no hole, less the mean in the perfect cell. For that, the levels of the half of the atoms that lie furthest from the defect are aligned with the perfect cell's. The O is the hydroxyl's, or at a vacancy the one within 4 Å whose level the vacancy changes most, up or down. It's compared with the O at the same site of the perfect film. A film's spectrum would be the mean over all its O. The initial-state shifts aren't corrected for the charged defect's periodic images or background. In, Ga and Zn count as bonded to O within 2.65, 2.35 and 2.5 Å, and to H within 2.45, 2.2 and 2.25, and H to O within 1.3. At three sites in r²SCAN with a whole hole, a 3×3×3 mesh in place of the four k-points changed the cross-section by 1% on average, and moved the edge and peaks by at most 0.1 eV, though a faint peak can come or go. No larger cell was tried, and no second code has repeated a spectrum. Six measured peaks of crystalline β-Ga₂O₃, In₂O₃ and Mg(OH)₂ were compared with our nearest ones. On the scale that we had fixed beforehand, from the highest peaks of ZnO and MgO, r²SCAN's with a whole hole were 1.0 eV off on average, or 30% of the peaks' spacing, which misses our bar of 15%. That matched different peaks of MgO, so after seeing the spectra we set the scale here on ZnO alone. On it the miss is 0.5 eV (15%) with a whole hole in either functional, which is no fresh test. Half a hole does as well on the oxides, but gives no separate first peak in the hydroxide. The heights weren't checked, and we found no measured spectrum of a film like these or of a defect."], "members": [{"member": "cell 1, site 114, O 120 (Ga3)", "note": "Its form lies over another that a wider search found at its site.", "r²SCAN, whole hole": -0.73, "r²SCAN, half a hole": -0.7, "LAK, whole hole": -0.72}, {"member": "cell 1, site 114, from a later search, O 147 (Ga3)", "note": "Its form lies over another that a wider search found at its site.", "r²SCAN, half a hole": -0.13, "LAK, whole hole": -0.24}, {"member": "cell 1, site 116, O 95 (Ga2)", "r²SCAN, whole hole": -0.64, "r²SCAN, half a hole": -0.75, "LAK, whole hole": -0.64}, {"r²SCAN, whole hole": -0.17, "r²SCAN, half a hole": -0.14, "LAK, whole hole": -0.17}, {"member": "cell 1, site 81, O 177 (In2Ga2)", "note": "Its form leaves a lasting rearrangement of the film.", "r²SCAN, whole hole": -0.3, "r²SCAN, half a hole": -0.28, "LAK, whole hole": -0.3}, {"member": "cell 2, site 125, O 117 (Ga3)", "r²SCAN, half a hole": -0.34}, {"member": "cell 2, site 177, O 136 (Ga2)", "note": "Its form leaves a lasting rearrangement of the film. Its form lies over another that a wider search found at its site. Its form relaxes to another structure in HSE06.", "r²SCAN, whole hole": -0.56, "r²SCAN, half a hole": -0.66, "LAK, whole hole": -0.64}, {"member": "cell 2, site 177, from a later search, O 154 (Ga4)", "r²SCAN, whole hole": -0.33, "LAK, whole hole": -0.38}, {"member": "cell 2, site 84, O 177 (Ga3)", "note": "Its form leaves a lasting rearrangement of the film.", "r²SCAN, whole hole": 0.12, "r²SCAN, half a hole": 0.21, "LAK, whole hole": 0.12}, {"member": "cell 2, site 98, O 79 (InGa2)", "note": "Its form leaves a lasting rearrangement of the film. Its form lies over another that a wider search found at its site.", "r²SCAN, whole hole": -0.42, "r²SCAN, half a hole": -0.37, "LAK, whole hole": -0.45}, {"member": "cell 3, site 151, O 165 (In2Ga2)", "note": "Its form leaves a lasting rearrangement of the film.", "r²SCAN, whole hole": -0.15, "r²SCAN, half a hole": -0.24, "LAK, whole hole": -0.17}, {"member": "cell 3, site 161, O 81 (Ga2)", "note": "Its form leaves a lasting rearrangement of the film. Its form lies over another that a wider search found at its site.", "r²SCAN, whole hole": -0.43, "r²SCAN, half a hole": -0.54, "LAK, whole hole": -0.44}, {"member": "cell 3, site 161, from a later search, O 157 (Ga3)", "note": "Its form leaves a lasting rearrangement of the film.", "r²SCAN, whole hole": -0.16, "r²SCAN, half a hole": -0.07, "LAK, whole hole": -0.15}, {"member": "cell 3, site 167, O 158 (InGa3)", "r²SCAN, whole hole": -0.47, "r²SCAN, half a hole": -0.58, "LAK, whole hole": -0.48}, {"member": "cell 3, site 95, O 172 (Ga3)", "note": "Its form leaves a lasting rearrangement of the film. Its form lies over another that a wider search found at its site.", "r²SCAN, whole hole": -0.17, "r²SCAN, half a hole": -0.03, "LAK, whole hole": -0.19}, {"member": "cell 3, site 95, from a later search, O 127 (Ga3)", "r²SCAN, whole hole": 0.0, "r²SCAN, half a hole": 0.04, "LAK, whole hole": -0.03}, {"member": "cell 4, site 106, O 86 (InGa)", "note": "Its form leaves a lasting rearrangement of the film.", "r²SCAN, whole hole": -0.29, "r²SCAN, half a hole": -0.47, "LAK, whole hole": -0.37}, {"r²SCAN, whole hole": 0.26, "r²SCAN, half a hole": 0.2, "LAK, whole hole": 0.18}, {"member": "cell 4, site 140, O 117 (Ga3)", "note": "Its form leaves a lasting rearrangement of the film.", "r²SCAN, whole hole": -0.28, "r²SCAN, half a hole": -0.29, "LAK, whole hole": -0.3}, {"member": "cell 4, site 73, O 118 (Ga3)", "note": "Its form leaves a lasting rearrangement of the film. Its form relaxes to another structure in HSE06.", "r²SCAN, whole hole": -0.16, "r²SCAN, half a hole": -0.07, "LAK, whole hole": -0.19}, {"member": "cell 5, site 119, O 137 (In2Ga2)", "r²SCAN, whole hole": 0.02, "r²SCAN, half a hole": -0.06, "LAK, whole hole": -0.01}, {"member": "cell 5, site 128, O 120 (InGa2)", "r²SCAN, whole hole": -0.44, "r²SCAN, half a hole": -0.44, "LAK, whole hole": -0.47}, {"member": "cell 5, site 147, O 153 (Ga3)", "r²SCAN, whole hole": -0.33, "LAK, whole hole": -0.37}, {"member": "cell 6, site 101, O 142 (Ga3)", "note": "Its form lies over another that a wider search found at its site.", "r²SCAN, whole hole": -0.38, "r²SCAN, half a hole": -0.49, "LAK, whole hole": -0.42}, {"member": "cell 6, site 101, from a later search, O 142 (Ga3)", "note": "Its form leaves a lasting rearrangement of the film.", "r²SCAN, whole hole": -0.09, "r²SCAN, half a hole": -0.06, "LAK, whole hole": -0.11}, {"note": "Its form leaves a lasting rearrangement of the film.", "r²SCAN, whole hole": 0.0, "r²SCAN, half a hole": -0.01, "LAK, whole hole": 0.02}, {"member": "cell 6, site 127, O 143 (InGa2)", "r²SCAN, whole hole": -0.21, "r²SCAN, half a hole": -0.25, "LAK, whole hole": -0.22}, {"note": "Its form leaves a lasting rearrangement of the film.", "r²SCAN, whole hole": -0.13, "r²SCAN, half a hole": -0.1, "LAK, whole hole": -0.14}, {"note": "Its form leaves a lasting rearrangement of the film.", "r²SCAN, whole hole": -0.04, "r²SCAN, half a hole": -0.06, "LAK, whole hole": -0.05}, {"member": "cell 7, site 80, O 112 (InGa2)", "note": "Its form lies over another that a wider search found at its site.", "r²SCAN, whole hole": 0.04, "r²SCAN, half a hole": 0.01, "LAK, whole hole": 0.02}, {"member": "cell 7, site 85, O 162 (InGa2)", "note": "Its form leaves a lasting rearrangement of the film.", "LAK, whole hole": 0.24}, {"member": "cell 7, site 94, O 125 (Ga3)", "r²SCAN, whole hole": -0.58, "r²SCAN, half a hole": -0.66, "LAK, whole hole": -0.6}, {"member": "cell 8, site 111, O 159 (Ga3)", "note": "Its form leaves a lasting rearrangement of the film.", "r²SCAN, whole hole": -0.76, "r²SCAN, half a hole": -0.97, "LAK, whole hole": -0.75}, {"member": "cell 8, site 131, O 145 (Ga3)", "note": "Its form leaves a lasting rearrangement of the film. Its form lies over another that a wider search found at its site.", "r²SCAN, whole hole": -0.26, "LAK, whole hole": -0.28}, {"member": "cell 8, site 131, from a later search, O 145 (Ga2)", "note": "Its form leaves a lasting rearrangement of the film.", "r²SCAN, whole hole": -0.26, "r²SCAN, half a hole": -0.43, "LAK, whole hole": -0.34}, {"member": "cell 8, site 93, O 80 (Ga4)", "note": "Its form leaves a lasting rearrangement of the film.", "r²SCAN, whole hole": -0.58, "r²SCAN, half a hole": -0.6, "LAK, whole hole": -0.57}, {"member": "cell 8, site 99, O 91 (Ga3)", "r²SCAN, whole hole": -0.15, "r²SCAN, half a hole": -0.17, "LAK, whole hole": -0.17}]}, {"quantity": "the edge of the most changed O within 4 Å at charge 0, in eV", "methods_and_checks": ["Plane-wave PAW DFT in VASP 6.6.1, with the potentials In_d, Ga_d_GW, Zn, O and H, at 450 eV, in a periodic amorphous cell of about 72 metal atoms, made self-consistent at the one k-point (¼, ¼, ¼). Each run begins with a rough one in PBEsol, which in a charged cell gives a BRMIX warning, as it starts from neutral atoms. Every run is a single point at a structure that r²SCAN relaxed in our DFT code, in a cell that a learned potential had quenched. A defect's structure is a minimum from a search about one site. It needn't be the lowest there, nor its charge the stable one. The cell has one defect for about 100 O, and a uniform background cancels any charge. Its O are matched to the perfect film's by the least movement, which also names any vacant site, and a distance from the defect is from the nearest of that site and its H. The O K edge is the absorption of X-rays by one O's 1s electron, in the dipole approximation, as the mean of three polarisations. The cell is made self-consistent, without spin, with a whole 1s electron or half of one taken from that O and from the cell, in the meta-GGA r²SCAN or LAK. With that density held, the empty levels are found at four special k-points. A line's energy is its level, plus the cost in total energy of the whole hole in the same functional, plus one constant for each method, which puts crystalline ZnO's highest peak at 537.6 eV, the median of seven published spectra, which span 1.1 eV. Lines are Gaussians, 1 eV wide at half height, and there are no vibrations or excitations of a second electron. Everything is for 528 to 548 eV. The edge is where the cross-section first reaches 0.25 Mb, the mean energy is weighted by it, and a peak is a maximum that stands out by 3% of the highest. An initial-state shift is the depth of r²SCAN's 1s level with no hole, less the mean in the perfect cell. For that, the levels of the half of the atoms that lie furthest from the defect are aligned with the perfect cell's. The O is the hydroxyl's, or at a vacancy the one within 4 Å whose level the vacancy changes most, up or down. It's compared with the O at the same site of the perfect film. A film's spectrum would be the mean over all its O. In, Ga and Zn count as bonded to O within 2.65, 2.35 and 2.5 Å, and to H within 2.45, 2.2 and 2.25, and H to O within 1.3. At three sites in r²SCAN with a whole hole, a 3×3×3 mesh in place of the four k-points changed the cross-section by 1% on average, and moved the edge and peaks by at most 0.1 eV, though a faint peak can come or go. No larger cell was tried, and no second code has repeated a spectrum. Six measured peaks of crystalline β-Ga₂O₃, In₂O₃ and Mg(OH)₂ were compared with our nearest ones. On the scale that we had fixed beforehand, from the highest peaks of ZnO and MgO, r²SCAN's with a whole hole were 1.0 eV off on average, or 30% of the peaks' spacing, which misses our bar of 15%. That matched different peaks of MgO, so after seeing the spectra we set the scale here on ZnO alone. On it the miss is 0.5 eV (15%) with a whole hole in either functional, which is no fresh test. Half a hole does as well on the oxides, but gives no separate first peak in the hydroxide. The heights weren't checked, and we found no measured spectrum of a film like these or of a defect."], "members": [{"member": "cell 1, site 114, O 172 (Ga3)", "note": "Its form leaves a lasting rearrangement of the film.", "r²SCAN, whole hole": 533.06, "r²SCAN, half a hole": 533.06, "LAK, whole hole": 533.01}, {"member": "cell 1, site 116, O 163 (InGa2)", "r²SCAN, whole hole": 531.85, "r²SCAN, half a hole": 531.71, "LAK, whole hole": 531.8}, {"member": "cell 1, site 151, O 168 (InGa2)", "r²SCAN, whole hole": 532.11, "r²SCAN, half a hole": 532.11, "LAK, whole hole": 532.03}, {"member": "cell 1, site 81, O 101 (Ga3)", "r²SCAN, whole hole": 532.63, "r²SCAN, half a hole": 532.81, "LAK, whole hole": 532.57}, {"member": "cell 2, site 125, O 117 (Ga3)", "r²SCAN, half a hole": 532.55, "LAK, whole hole": 532.44}, {"member": "cell 2, site 177, O 130 (In2Ga)", "r²SCAN, half a hole": 531.43, "LAK, whole hole": 531.56}, {"member": "cell 2, site 84, O 105 (InGa2)", "r²SCAN, whole hole": 531.72, "r²SCAN, half a hole": 531.74, "LAK, whole hole": 531.65}, {"member": "cell 2, site 98, O 104 (Ga3)", "r²SCAN, whole hole": 532.96, "r²SCAN, half a hole": 533.01, "LAK, whole hole": 532.93}, {"r²SCAN, whole hole": 532.28, "r²SCAN, half a hole": 532.33, "LAK, whole hole": 532.22}, {"member": "cell 3, site 161, O 132 (InGa2)", "r²SCAN, half a hole": 532.36}, {"member": "cell 3, site 167, O 96 (Ga3)", "r²SCAN, whole hole": 532.48, "r²SCAN, half a hole": 532.74, "LAK, whole hole": 532.39}, {"member": "cell 3, site 95, O 172 (Ga3)", "r²SCAN, whole hole": 532.26, "r²SCAN, half a hole": 532.15, "LAK, whole hole": 532.2}, {"member": "cell 4, site 106, O 82 (Ga3)", "r²SCAN, whole hole": 532.21, "r²SCAN, half a hole": 532.38, "LAK, whole hole": 532.14}, {"member": "cell 4, site 140, O 74 (InGa2)", "note": "Its form leaves a lasting rearrangement of the film.", "r²SCAN, whole hole": 531.67, "r²SCAN, half a hole": 531.7}, {"member": "cell 4, site 73, O 148 (Ga3)", "r²SCAN, whole hole": 531.72}, {"member": "cell 5, site 119, O 137 (In2Ga)", "r²SCAN, whole hole": 531.85, "LAK, whole hole": 531.81}, {"member": "cell 5, site 128, O 140 (InGa2)", "r²SCAN, half a hole": 532.3}, {"member": "cell 5, site 147, O 72 (Ga3)", "r²SCAN, whole hole": 531.25, "r²SCAN, half a hole": 531.11, "LAK, whole hole": 531.17}, {"r²SCAN, whole hole": 533.06, "r²SCAN, half a hole": 533.02, "LAK, whole hole": 533.03}, {"member": "cell 6, site 101, O 142 (Ga2)", "r²SCAN, whole hole": 531.46, "r²SCAN, half a hole": 531.43, "LAK, whole hole": 531.44}, {"r²SCAN, whole hole": 532.37, "r²SCAN, half a hole": 532.33, "LAK, whole hole": 532.32}, {"member": "cell 6, site 127, O 165 (Ga2)", "r²SCAN, whole hole": 531.38, "r²SCAN, half a hole": 531.87, "LAK, whole hole": 531.31}, {"note": "Its form leaves a lasting rearrangement of the film.", "r²SCAN, whole hole": 531.68, "r²SCAN, half a hole": 531.66, "LAK, whole hole": 531.56}, {"member": "cell 7, site 123, O 119 (Ga2)", "r²SCAN, whole hole": 531.66, "r²SCAN, half a hole": 532.13, "LAK, whole hole": 531.67}, {"member": "cell 7, site 80, O 124 (InGa2)", "note": "Its form leaves a lasting rearrangement of the film.", "r²SCAN, whole hole": 532.44, "r²SCAN, half a hole": 532.54, "LAK, whole hole": 532.37}, {"member": "cell 7, site 85, O 127 (InGa2)", "r²SCAN, whole hole": 531.64, "r²SCAN, half a hole": 531.43}, {"member": "cell 7, site 94, O 156 (Ga3)", "r²SCAN, whole hole": 532.44, "r²SCAN, half a hole": 532.46, "LAK, whole hole": 532.37}, {"member": "cell 8, site 111, O 155 (Ga3)", "note": "Its form leaves a lasting rearrangement of the film.", "r²SCAN, whole hole": 531.64, "r²SCAN, half a hole": 531.37}, {"member": "cell 8, site 131, O 145 (Ga2)", "note": "Its form leaves a lasting rearrangement of the film.", "r²SCAN, whole hole": 531.16, "r²SCAN, half a hole": 531.31, "LAK, whole hole": 531.06}, {"member": "cell 8, site 93, O 85 (InGa2)", "r²SCAN, half a hole": 532.34, "LAK, whole hole": 532.44}, {"member": "cell 8, site 99, O 74 (Ga3)", "r²SCAN, whole hole": 532.48, "r²SCAN, half a hole": 532.41, "LAK, whole hole": 532.4}]}, {"quantity": "the mean energy of the most changed O within 4 Å at charge 0, in eV", "methods_and_checks": ["Plane-wave PAW DFT in VASP 6.6.1, with the potentials In_d, Ga_d_GW, Zn, O and H, at 450 eV, in a periodic amorphous cell of about 72 metal atoms, made self-consistent at the one k-point (¼, ¼, ¼). Each run begins with a rough one in PBEsol, which in a charged cell gives a BRMIX warning, as it starts from neutral atoms. Every run is a single point at a structure that r²SCAN relaxed in our DFT code, in a cell that a learned potential had quenched. A defect's structure is a minimum from a search about one site. It needn't be the lowest there, nor its charge the stable one. The cell has one defect for about 100 O, and a uniform background cancels any charge. Its O are matched to the perfect film's by the least movement, which also names any vacant site, and a distance from the defect is from the nearest of that site and its H. The O K edge is the absorption of X-rays by one O's 1s electron, in the dipole approximation, as the mean of three polarisations. The cell is made self-consistent, without spin, with a whole 1s electron or half of one taken from that O and from the cell, in the meta-GGA r²SCAN or LAK. With that density held, the empty levels are found at four special k-points. A line's energy is its level, plus the cost in total energy of the whole hole in the same functional, plus one constant for each method, which puts crystalline ZnO's highest peak at 537.6 eV, the median of seven published spectra, which span 1.1 eV. Lines are Gaussians, 1 eV wide at half height, and there are no vibrations or excitations of a second electron. Everything is for 528 to 548 eV. The edge is where the cross-section first reaches 0.25 Mb, the mean energy is weighted by it, and a peak is a maximum that stands out by 3% of the highest. An initial-state shift is the depth of r²SCAN's 1s level with no hole, less the mean in the perfect cell. For that, the levels of the half of the atoms that lie furthest from the defect are aligned with the perfect cell's. The O is the hydroxyl's, or at a vacancy the one within 4 Å whose level the vacancy changes most, up or down. It's compared with the O at the same site of the perfect film. A film's spectrum would be the mean over all its O. In, Ga and Zn count as bonded to O within 2.65, 2.35 and 2.5 Å, and to H within 2.45, 2.2 and 2.25, and H to O within 1.3. At three sites in r²SCAN with a whole hole, a 3×3×3 mesh in place of the four k-points changed the cross-section by 1% on average, and moved the edge and peaks by at most 0.1 eV, though a faint peak can come or go. No larger cell was tried, and no second code has repeated a spectrum. Six measured peaks of crystalline β-Ga₂O₃, In₂O₃ and Mg(OH)₂ were compared with our nearest ones. On the scale that we had fixed beforehand, from the highest peaks of ZnO and MgO, r²SCAN's with a whole hole were 1.0 eV off on average, or 30% of the peaks' spacing, which misses our bar of 15%. That matched different peaks of MgO, so after seeing the spectra we set the scale here on ZnO alone. On it the miss is 0.5 eV (15%) with a whole hole in either functional, which is no fresh test. Half a hole does as well on the oxides, but gives no separate first peak in the hydroxide. The heights weren't checked, and we found no measured spectrum of a film like these or of a defect."], "members": [{"member": "cell 1, site 114, O 172 (Ga3)", "note": "Its form leaves a lasting rearrangement of the film.", "r²SCAN, whole hole": 538.62, "r²SCAN, half a hole": 539.06, "LAK, whole hole": 538.55}, {"member": "cell 1, site 116, O 163 (InGa2)", "r²SCAN, whole hole": 538.35, "r²SCAN, half a hole": 538.66, "LAK, whole hole": 538.32}, {"member": "cell 1, site 151, O 168 (InGa2)", "r²SCAN, half a hole": 539.1, "LAK, whole hole": 538.75}, {"member": "cell 1, site 81, O 101 (Ga3)", "r²SCAN, whole hole": 538.96, "r²SCAN, half a hole": 539.43, "LAK, whole hole": 538.96}, {"member": "cell 2, site 125, O 117 (Ga3)", "r²SCAN, half a hole": 539.03, "LAK, whole hole": 538.62}, {"member": "cell 2, site 177, O 130 (In2Ga)", "r²SCAN, half a hole": 538.72}, {"member": "cell 2, site 84, O 105 (InGa2)", "r²SCAN, whole hole": 538.51, "r²SCAN, half a hole": 538.72, "LAK, whole hole": 538.49}, {"member": "cell 2, site 98, O 104 (Ga3)", "r²SCAN, whole hole": 538.84, "r²SCAN, half a hole": 539.34, "LAK, whole hole": 538.82}, {"r²SCAN, half a hole": 538.96, "LAK, whole hole": 538.58}, {"member": "cell 3, site 161, O 132 (InGa2)", "r²SCAN, whole hole": 538.95, "r²SCAN, half a hole": 539.21, "LAK, whole hole": 538.93}, {"member": "cell 3, site 167, O 96 (Ga3)", "r²SCAN, whole hole": 539.14, "r²SCAN, half a hole": 539.63, "LAK, whole hole": 539.14}, {"member": "cell 3, site 95, O 172 (Ga3)", "r²SCAN, whole hole": 539.11, "r²SCAN, half a hole": 539.41, "LAK, whole hole": 539.06}, {"member": "cell 4, site 106, O 82 (Ga3)", "r²SCAN, whole hole": 538.7, "r²SCAN, half a hole": 539.01, "LAK, whole hole": 538.64}, {"member": "cell 4, site 140, O 74 (InGa2)", "note": "Its form leaves a lasting rearrangement of the film.", "r²SCAN, whole hole": 538.94, "r²SCAN, half a hole": 539.14, "LAK, whole hole": 538.87}, {"member": "cell 4, site 73, O 148 (Ga3)", "r²SCAN, whole hole": 538.86, "r²SCAN, half a hole": 539.16, "LAK, whole hole": 538.82}, {"member": "cell 5, site 119, O 137 (In2Ga)", "r²SCAN, whole hole": 538.15, "r²SCAN, half a hole": 538.37, "LAK, whole hole": 538.15}, {"member": "cell 5, site 128, O 140 (InGa2)", "r²SCAN, whole hole": 538.64, "r²SCAN, half a hole": 539.03, "LAK, whole hole": 538.64}, {"member": "cell 5, site 147, O 72 (Ga3)", "r²SCAN, whole hole": 539.04, "r²SCAN, half a hole": 539.31, "LAK, whole hole": 539.02}, {"r²SCAN, whole hole": 538.79, "r²SCAN, half a hole": 539.12, "LAK, whole hole": 538.74}, {"member": "cell 6, site 101, O 142 (Ga2)", "r²SCAN, whole hole": 538.93, "r²SCAN, half a hole": 539.17, "LAK, whole hole": 538.91}, {"r²SCAN, half a hole": 539.06, "LAK, whole hole": 538.78}, {"member": "cell 6, site 127, O 165 (Ga2)", "r²SCAN, whole hole": 538.61, "r²SCAN, half a hole": 538.98, "LAK, whole hole": 538.59}, {"note": "Its form leaves a lasting rearrangement of the film.", "r²SCAN, whole hole": 538.45, "r²SCAN, half a hole": 538.76}, {"member": "cell 7, site 123, O 119 (Ga2)", "r²SCAN, whole hole": 538.48, "r²SCAN, half a hole": 538.86, "LAK, whole hole": 538.45}, {"member": "cell 7, site 80, O 124 (InGa2)", "note": "Its form leaves a lasting rearrangement of the film.", "r²SCAN, half a hole": 538.99, "LAK, whole hole": 538.57}, {"member": "cell 7, site 85, O 127 (InGa2)", "r²SCAN, whole hole": 538.61, "r²SCAN, half a hole": 538.85}, {"member": "cell 7, site 94, O 156 (Ga3)", "r²SCAN, whole hole": 539.03, "r²SCAN, half a hole": 539.4, "LAK, whole hole": 539.01}, {"member": "cell 8, site 111, O 155 (Ga3)", "note": "Its form leaves a lasting rearrangement of the film.", "r²SCAN, whole hole": 539.25, "r²SCAN, half a hole": 539.58, "LAK, whole hole": 539.28}, {"member": "cell 8, site 131, O 145 (Ga2)", "note": "Its form leaves a lasting rearrangement of the film.", "r²SCAN, whole hole": 538.94, "r²SCAN, half a hole": 539.18, "LAK, whole hole": 538.84}, {"member": "cell 8, site 93, O 85 (InGa2)", "r²SCAN, whole hole": 538.84, "r²SCAN, half a hole": 539.3, "LAK, whole hole": 538.81}, {"member": "cell 8, site 99, O 74 (Ga3)", "r²SCAN, whole hole": 538.97, "r²SCAN, half a hole": 539.28, "LAK, whole hole": 538.95}]}, {"quantity": "the change from the perfect film in the edge of the most changed O within 4 Å at charge 0, in eV", "methods_and_checks": ["Plane-wave PAW DFT in VASP 6.6.1, with the potentials In_d, Ga_d_GW, Zn, O and H, at 450 eV, in a periodic amorphous cell of about 72 metal atoms, made self-consistent at the one k-point (¼, ¼, ¼). Each run begins with a rough one in PBEsol, which in a charged cell gives a BRMIX warning, as it starts from neutral atoms. Every run is a single point at a structure that r²SCAN relaxed in our DFT code, in a cell that a learned potential had quenched. A defect's structure is a minimum from a search about one site. It needn't be the lowest there, nor its charge the stable one. The cell has one defect for about 100 O, and a uniform background cancels any charge. Its O are matched to the perfect film's by the least movement, which also names any vacant site, and a distance from the defect is from the nearest of that site and its H. The O K edge is the absorption of X-rays by one O's 1s electron, in the dipole approximation, as the mean of three polarisations. The cell is made self-consistent, without spin, with a whole 1s electron or half of one taken from that O and from the cell, in the meta-GGA r²SCAN or LAK. With that density held, the empty levels are found at four special k-points. A line's energy is its level, plus the cost in total energy of the whole hole in the same functional, plus one constant for each method, which puts crystalline ZnO's highest peak at 537.6 eV, the median of seven published spectra, which span 1.1 eV. Lines are Gaussians, 1 eV wide at half height, and there are no vibrations or excitations of a second electron. Everything is for 528 to 548 eV. The edge is where the cross-section first reaches 0.25 Mb, the mean energy is weighted by it, and a peak is a maximum that stands out by 3% of the highest. An initial-state shift is the depth of r²SCAN's 1s level with no hole, less the mean in the perfect cell. For that, the levels of the half of the atoms that lie furthest from the defect are aligned with the perfect cell's. The O is the hydroxyl's, or at a vacancy the one within 4 Å whose level the vacancy changes most, up or down. It's compared with the O at the same site of the perfect film. A film's spectrum would be the mean over all its O. In, Ga and Zn count as bonded to O within 2.65, 2.35 and 2.5 Å, and to H within 2.45, 2.2 and 2.25, and H to O within 1.3. At three sites in r²SCAN with a whole hole, a 3×3×3 mesh in place of the four k-points changed the cross-section by 1% on average, and moved the edge and peaks by at most 0.1 eV, though a faint peak can come or go. No larger cell was tried, and no second code has repeated a spectrum. Six measured peaks of crystalline β-Ga₂O₃, In₂O₃ and Mg(OH)₂ were compared with our nearest ones. On the scale that we had fixed beforehand, from the highest peaks of ZnO and MgO, r²SCAN's with a whole hole were 1.0 eV off on average, or 30% of the peaks' spacing, which misses our bar of 15%. That matched different peaks of MgO, so after seeing the spectra we set the scale here on ZnO alone. On it the miss is 0.5 eV (15%) with a whole hole in either functional, which is no fresh test. Half a hole does as well on the oxides, but gives no separate first peak in the hydroxide. The heights weren't checked, and we found no measured spectrum of a film like these or of a defect."], "members": [{"member": "cell 1, site 114, O 172 (Ga3)", "note": "Its form leaves a lasting rearrangement of the film.", "r²SCAN, whole hole": 0.03, "r²SCAN, half a hole": -0.36, "LAK, whole hole": 0.03}, {"member": "cell 1, site 116, O 163 (InGa2)", "r²SCAN, whole hole": -0.05, "r²SCAN, half a hole": -0.01, "LAK, whole hole": -0.1}, {"member": "cell 1, site 151, O 168 (InGa2)", "r²SCAN, whole hole": 0.09, "r²SCAN, half a hole": 0.07, "LAK, whole hole": 0.1}, {"member": "cell 1, site 81, O 101 (Ga3)", "r²SCAN, half a hole": -0.33}, {"member": "cell 2, site 125, O 117 (Ga3)", "r²SCAN, half a hole": -0.39}, {"member": "cell 2, site 177, O 130 (In2Ga)", "r²SCAN, whole hole": -0.61, "r²SCAN, half a hole": -0.64, "LAK, whole hole": -0.6}, {"member": "cell 2, site 84, O 105 (InGa2)", "r²SCAN, whole hole": -0.47, "r²SCAN, half a hole": -0.49, "LAK, whole hole": -0.48}, {"member": "cell 2, site 98, O 104 (Ga3)", "r²SCAN, whole hole": 0.46, "r²SCAN, half a hole": 0.39, "LAK, whole hole": 0.45}, {"r²SCAN, whole hole": -0.28, "r²SCAN, half a hole": -0.36}, {"member": "cell 3, site 161, O 132 (InGa2)", "r²SCAN, whole hole": 0.16, "r²SCAN, half a hole": 0.06, "LAK, whole hole": 0.21}, {"member": "cell 3, site 167, O 96 (Ga3)", "r²SCAN, whole hole": -0.22, "r²SCAN, half a hole": -0.07, "LAK, whole hole": -0.24}, {"member": "cell 3, site 95, O 172 (Ga3)", "r²SCAN, half a hole": -0.65}, {"member": "cell 4, site 106, O 82 (Ga3)", "r²SCAN, whole hole": -0.95, "r²SCAN, half a hole": -1.06, "LAK, whole hole": -0.97}, {"LAK, whole hole": -0.2}, {"member": "cell 4, site 140, O 74 (InGa2)", "note": "Its form leaves a lasting rearrangement of the film.", "r²SCAN, whole hole": -0.96, "r²SCAN, half a hole": -1.27, "LAK, whole hole": -0.94}, {"member": "cell 4, site 73, O 148 (Ga3)", "r²SCAN, whole hole": -0.12, "r²SCAN, half a hole": -0.19, "LAK, whole hole": -0.13}, {"member": "cell 5, site 119, O 137 (In2Ga)", "r²SCAN, whole hole": -0.43, "r²SCAN, half a hole": -0.64, "LAK, whole hole": -0.42}, {"member": "cell 5, site 128, O 140 (InGa2)", "r²SCAN, whole hole": -0.26, "LAK, whole hole": -0.25}, {"member": "cell 5, site 147, O 72 (Ga3)", "r²SCAN, whole hole": -1.32, "r²SCAN, half a hole": -1.58, "LAK, whole hole": -1.38}, {"r²SCAN, whole hole": 0.1, "r²SCAN, half a hole": -0.02, "LAK, whole hole": 0.11}, {"member": "cell 6, site 101, O 142 (Ga2)", "r²SCAN, whole hole": -1.13, "r²SCAN, half a hole": -1.26, "LAK, whole hole": -1.09}, {"r²SCAN, whole hole": 0.06, "r²SCAN, half a hole": -0.22, "LAK, whole hole": 0.06}, {"member": "cell 6, site 127, O 165 (Ga2)", "r²SCAN, whole hole": -1.18, "r²SCAN, half a hole": -0.84, "LAK, whole hole": -1.2}, {"note": "Its form leaves a lasting rearrangement of the film.", "r²SCAN, whole hole": 0.07, "r²SCAN, half a hole": -0.24, "LAK, whole hole": -0.03}, {"member": "cell 7, site 123, O 119 (Ga2)", "r²SCAN, whole hole": -1.29, "r²SCAN, half a hole": -1.06, "LAK, whole hole": -1.23}, {"member": "cell 7, site 80, O 124 (InGa2)", "note": "Its form leaves a lasting rearrangement of the film.", "r²SCAN, whole hole": -0.49, "r²SCAN, half a hole": -0.47, "LAK, whole hole": -0.52}, {"member": "cell 7, site 85, O 127 (InGa2)", "r²SCAN, whole hole": -0.71, "r²SCAN, half a hole": -0.8, "LAK, whole hole": -0.71}, {"member": "cell 7, site 94, O 156 (Ga3)", "r²SCAN, whole hole": 0.0, "LAK, whole hole": 0.01}, {"member": "cell 8, site 111, O 155 (Ga3)", "note": "Its form leaves a lasting rearrangement of the film.", "r²SCAN, whole hole": -0.77, "r²SCAN, half a hole": -1.07, "LAK, whole hole": -0.75}, {"member": "cell 8, site 131, O 145 (Ga2)", "note": "Its form leaves a lasting rearrangement of the film.", "r²SCAN, whole hole": -0.68, "r²SCAN, half a hole": -0.71, "LAK, whole hole": -0.51}, {"member": "cell 8, site 93, O 85 (InGa2)", "r²SCAN, whole hole": -0.16, "r²SCAN, half a hole": -0.17, "LAK, whole hole": -0.13}, {"member": "cell 8, site 99, O 74 (Ga3)", "r²SCAN, whole hole": -0.16, "r²SCAN, half a hole": -0.29, "LAK, whole hole": -0.2}]}, {"quantity": "the change from the perfect film in the mean energy of the most changed O within 4 Å at charge 0, in eV", "methods_and_checks": ["Plane-wave PAW DFT in VASP 6.6.1, with the potentials In_d, Ga_d_GW, Zn, O and H, at 450 eV, in a periodic amorphous cell of about 72 metal atoms, made self-consistent at the one k-point (¼, ¼, ¼). Each run begins with a rough one in PBEsol, which in a charged cell gives a BRMIX warning, as it starts from neutral atoms. Every run is a single point at a structure that r²SCAN relaxed in our DFT code, in a cell that a learned potential had quenched. A defect's structure is a minimum from a search about one site. It needn't be the lowest there, nor its charge the stable one. The cell has one defect for about 100 O, and a uniform background cancels any charge. Its O are matched to the perfect film's by the least movement, which also names any vacant site, and a distance from the defect is from the nearest of that site and its H. The O K edge is the absorption of X-rays by one O's 1s electron, in the dipole approximation, as the mean of three polarisations. The cell is made self-consistent, without spin, with a whole 1s electron or half of one taken from that O and from the cell, in the meta-GGA r²SCAN or LAK. With that density held, the empty levels are found at four special k-points. A line's energy is its level, plus the cost in total energy of the whole hole in the same functional, plus one constant for each method, which puts crystalline ZnO's highest peak at 537.6 eV, the median of seven published spectra, which span 1.1 eV. Lines are Gaussians, 1 eV wide at half height, and there are no vibrations or excitations of a second electron. Everything is for 528 to 548 eV. The edge is where the cross-section first reaches 0.25 Mb, the mean energy is weighted by it, and a peak is a maximum that stands out by 3% of the highest. An initial-state shift is the depth of r²SCAN's 1s level with no hole, less the mean in the perfect cell. For that, the levels of the half of the atoms that lie furthest from the defect are aligned with the perfect cell's. The O is the hydroxyl's, or at a vacancy the one within 4 Å whose level the vacancy changes most, up or down. It's compared with the O at the same site of the perfect film. A film's spectrum would be the mean over all its O. In, Ga and Zn count as bonded to O within 2.65, 2.35 and 2.5 Å, and to H within 2.45, 2.2 and 2.25, and H to O within 1.3. At three sites in r²SCAN with a whole hole, a 3×3×3 mesh in place of the four k-points changed the cross-section by 1% on average, and moved the edge and peaks by at most 0.1 eV, though a faint peak can come or go. No larger cell was tried, and no second code has repeated a spectrum. Six measured peaks of crystalline β-Ga₂O₃, In₂O₃ and Mg(OH)₂ were compared with our nearest ones. On the scale that we had fixed beforehand, from the highest peaks of ZnO and MgO, r²SCAN's with a whole hole were 1.0 eV off on average, or 30% of the peaks' spacing, which misses our bar of 15%. That matched different peaks of MgO, so after seeing the spectra we set the scale here on ZnO alone. On it the miss is 0.5 eV (15%) with a whole hole in either functional, which is no fresh test. Half a hole does as well on the oxides, but gives no separate first peak in the hydroxide. The heights weren't checked, and we found no measured spectrum of a film like these or of a defect."], "members": [{"member": "cell 1, site 114, O 172 (Ga3)", "note": "Its form leaves a lasting rearrangement of the film.", "r²SCAN, whole hole": -0.17, "r²SCAN, half a hole": -0.24, "LAK, whole hole": -0.16}, {"member": "cell 1, site 116, O 163 (InGa2)", "r²SCAN, whole hole": -0.65, "r²SCAN, half a hole": -0.7, "LAK, whole hole": -0.67}, {"member": "cell 1, site 151, O 168 (InGa2)", "r²SCAN, whole hole": -0.15, "LAK, whole hole": -0.16}, {"member": "cell 1, site 81, O 101 (Ga3)", "r²SCAN, whole hole": 0.43, "r²SCAN, half a hole": 0.45, "LAK, whole hole": 0.45}, {"member": "cell 2, site 125, O 117 (Ga3)", "r²SCAN, half a hole": -0.43}, {"member": "cell 2, site 177, O 130 (In2Ga)", "r²SCAN, whole hole": 0.39, "r²SCAN, half a hole": 0.19, "LAK, whole hole": 0.39}, {"member": "cell 2, site 84, O 105 (InGa2)", "r²SCAN, whole hole": 0.14, "r²SCAN, half a hole": 0.06, "LAK, whole hole": 0.13}, {"member": "cell 2, site 98, O 104 (Ga3)", "r²SCAN, whole hole": -0.21, "r²SCAN, half a hole": -0.08, "LAK, whole hole": -0.22}, {"r²SCAN, whole hole": 0.11, "r²SCAN, half a hole": 0.02, "LAK, whole hole": 0.1}, {"member": "cell 3, site 161, O 132 (InGa2)", "r²SCAN, whole hole": -0.19, "r²SCAN, half a hole": -0.33, "LAK, whole hole": -0.22}, {"member": "cell 3, site 167, O 96 (Ga3)", "r²SCAN, whole hole": -0.09, "r²SCAN, half a hole": -0.17, "LAK, whole hole": -0.12}, {"member": "cell 3, site 95, O 172 (Ga3)", "r²SCAN, whole hole": 0.11, "r²SCAN, half a hole": 0.0, "LAK, whole hole": 0.12}, {"member": "cell 4, site 106, O 82 (Ga3)", "r²SCAN, whole hole": -0.33, "r²SCAN, half a hole": -0.49, "LAK, whole hole": -0.34}, {"r²SCAN, whole hole": 0.07, "r²SCAN, half a hole": 0.01, "LAK, whole hole": 0.08}, {"member": "cell 4, site 140, O 74 (InGa2)", "note": "Its form leaves a lasting rearrangement of the film.", "r²SCAN, whole hole": 0.21, "r²SCAN, half a hole": 0.06, "LAK, whole hole": 0.21}, {"member": "cell 4, site 73, O 148 (Ga3)", "r²SCAN, half a hole": 0.18, "LAK, whole hole": 0.19}, {"member": "cell 5, site 119, O 137 (In2Ga)", "r²SCAN, whole hole": -0.18, "r²SCAN, half a hole": -0.28, "LAK, whole hole": -0.17}, {"member": "cell 5, site 128, O 140 (InGa2)", "r²SCAN, half a hole": 0.3}, {"member": "cell 5, site 147, O 72 (Ga3)", "r²SCAN, whole hole": -0.01, "r²SCAN, half a hole": -0.2, "LAK, whole hole": -0.01}, {"r²SCAN, whole hole": -0.22}, {"member": "cell 6, site 101, O 142 (Ga2)", "r²SCAN, whole hole": -0.16, "LAK, whole hole": -0.18}, {"r²SCAN, whole hole": -0.05, "r²SCAN, half a hole": -0.22, "LAK, whole hole": -0.1}, {"member": "cell 6, site 127, O 165 (Ga2)", "r²SCAN, whole hole": 0.0, "r²SCAN, half a hole": -0.09, "LAK, whole hole": 0.02}, {"note": "Its form leaves a lasting rearrangement of the film.", "r²SCAN, whole hole": 0.1, "r²SCAN, half a hole": -0.02, "LAK, whole hole": 0.13}, {"member": "cell 7, site 123, O 119 (Ga2)", "r²SCAN, whole hole": -0.24, "r²SCAN, half a hole": -0.33, "LAK, whole hole": -0.26}, {"member": "cell 7, site 80, O 124 (InGa2)", "note": "Its form leaves a lasting rearrangement of the film.", "r²SCAN, whole hole": -0.46, "r²SCAN, half a hole": -0.6, "LAK, whole hole": -0.46}, {"member": "cell 7, site 85, O 127 (InGa2)", "r²SCAN, whole hole": 0.03, "r²SCAN, half a hole": -0.01, "LAK, whole hole": 0.04}, {"member": "cell 7, site 94, O 156 (Ga3)", "r²SCAN, whole hole": -0.07, "r²SCAN, half a hole": -0.21, "LAK, whole hole": -0.07}, {"member": "cell 8, site 111, O 155 (Ga3)", "note": "Its form leaves a lasting rearrangement of the film.", "r²SCAN, whole hole": 0.1, "r²SCAN, half a hole": -0.05, "LAK, whole hole": 0.09}, {"member": "cell 8, site 131, O 145 (Ga2)", "note": "Its form leaves a lasting rearrangement of the film.", "r²SCAN, whole hole": 0.02, "r²SCAN, half a hole": -0.1, "LAK, whole hole": -0.01}, {"member": "cell 8, site 93, O 85 (InGa2)", "r²SCAN, whole hole": 0.44, "r²SCAN, half a hole": 0.5, "LAK, whole hole": 0.45}, {"member": "cell 8, site 99, O 74 (Ga3)", "r²SCAN, half a hole": 0.25, "LAK, whole hole": 0.33}]}]}